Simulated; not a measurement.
{"property": "core-level binding energies and their shifts (XPS)", "surface": "bare TiN(100)", "species": "triazole (1,2,4-triazole), adsorbed whole. 1 of its N is bonded to 1 Ti of the surface. It donates 1 hydrogen bond.", "structure_from": "r²SCAN+rVV10 in our DFT code relaxed it, after a search with a learned potential. It's the lowest structure found in which the adsorbate stays whole, and its reactions, which may lead lower, weren't searched for. In that functional it lies at -1.14 eV from the clean slab and the free adsorbate.", "series": ["Core levels after adsorption of aromatic rings on bare TiN(100), changing the ring", "Core levels after adsorption of triazole on the metals, nitrides and oxides that meet in selective deposition, changing the surface"], "slab": "The slab was cut from the bulk crystal, with 4 atomic layers. The lowest 2 are held at the bulk's places. Here its cell has 52 Ti, 55 N, 2 C and 3 H in all, on 1.16 nm², which makes 0.86 of the added species per nm².", "definition": "A binding energy is the energy that takes one electron out of that atom's core shell, with the other electrons relaxed and the nuclei held, as in the main line of an X-ray photoelectron spectrum (XPS). It counts from the Fermi level. For a shift from a gas, the clean face's work function is added. A shift is this line less the other, so that a positive one is a higher binding energy. Its initial-state part is the change in the depth of the shell's Kohn–Sham level without a hole, and its final-state part is the rest, which is negative where the hole is better screened. Satellites, multiplets and vibrations are left out.", "method": "Plane-wave PAW DFT in VASP 6.6.1, in r²SCAN, RPBE and PBEsol, all on that one structure, with a cutoff of 450 eV, real-space projectors, Gaussian smearing of 0.15 eV, a Γ-centred 3×3 mesh, and the Coulomb kernel cut off across the vacuum. The PAW files are Ti_sv, N_GW, C and H. Each energy is the difference of two self-consistent total energies, with and without the hole (ΔSCF). The hole is spherical and has no spin, and the rest of the core is frozen. The runs have no spin. The electron goes to the Fermi level. Our own classical correction, for a charge and its mirror image with the calculated dipole, takes out the repulsion of the hole's periodic images. Charges are Bader's, from critic2, and count the hole's own. They're only a rough guide to a shift, since a hole makes its atom's basin swell, and the border between two atoms of one element moves easily. So a species' gain of Bader electrons overstates what the hole draws from the slab, most of all where its atom is bonded to the surface. A bond here is a distance within about 0.4 Å of the sum of two covalent radii.", "scale": "The calculation gives only differences, so each functional is made to match one measured line of each element, which no shift depends on: N 1s at 405.52 eV in NH3 gas (as given by Jana and Herbert, 2023); C 1s at 290.84 eV in CH4 gas (as given by Wang and Chong, 2025); Ti 2p3/2 at 453.8 eV from the Fermi level in titanium (as given by the X-Ray Data Booklet).", "known_errors": "Our lab check was on faces of metals, clean and with atoms or small molecules. r²SCAN missed 19 measured shifts of the substrate's own top atoms by 0.07 eV on average, or 20% of their mean size (RPBE by 0.06 eV and PBEsol by 0.06 eV), and by 0.1 at most, and had the right sign in 15 of the 15 of 0.2 eV or more. It missed 34 binding energies by 0.20 eV on average, or 0.05% (RPBE by 0.26 eV and PBEsol by 0.27 eV), and by 0.7 at most. In a change of those from one species or surface to another it missed by 0.29 eV, or 23% of the changes' mean size. That met our own marks. It had no case like this one, with such a species on this sort of substrate, so these values' errors may be larger. The scale of Ti is set in a metallic crystal, and carries over to other materials less well. On such scales r²SCAN's binding energies of gases were off from measurements by -0.1 to +0.1 eV for Sn, -1.2 to -0.3 eV for Ti, -1.1 to -0.3 eV for Cr, +0.3 to +0.4 eV for Fe and +0.2 to +0.9 eV for Co (at most 0.3%), and no other element was tested. A distance between such a line and another element's has that error too, and shifts between like compounds should be surer. On the molecules by which we chose the PAW files, r²SCAN's shifts differed on average from those of all-electron PySCF, whose whole core relaxes, by 0.04 eV for N (1%; 8 molecules; 0.02 eV in the final-state part alone), 0.05 eV for C (1%; 10 molecules; 0.03 eV in the final-state part alone) and 0.09 eV for Ti (3%; 3 molecules; 0.10 eV in the final-state part alone). In tests on Al, Cu or Ru, a line moved by 0.02 eV on average and 0.07 at most with the holes twice as far apart, at the same coverage (6 holes, in PBEsol); by 0.01 eV on average and 0.02 at most with a finer k-mesh (6 holes, in PBEsol); by 0.04 eV on average and 0.14 at most with a cutoff of 600 eV and exact projectors (6 holes, in r²SCAN). At the top of a tall species the holes' distance moved one by 0.11 eV. No thicker slab of a metal was tested. No shift of a surface species from a free molecule was checked against measurements, and such a one also has the error of the face's vacuum level. The lines are for this coverage, and include the field of the species in the other cells. In three PBEsol tests outside metals, a quarter of the coverage moved a line by 0.14 to 0.37 eV, or 14 to 27% of the species' change to the vacuum level. A line also depends on its structure: bonds 0.02 Å shorter moved one molecule's Hf 4f by 0.22 eV.", "substrate": {"about": "Its own lines are of a hole in a supercell of 128 atoms of the bulk crystal, at the slab's calculated lattice. The scales' crystals have lattices of their own, so even a pure metal's line can differ a little from the one that sets its scale.", "binding_energy_eV": {"Ti 2p3/2": {"r²SCAN": 454.73, "RPBE": 454.75, "PBEsol": 454.76}, "N 1s": {"r²SCAN": 397.22, "RPBE": 397.22, "PBEsol": 397.43}}, "clean_face's_work_function_eV": {"r²SCAN": 2.71, "RPBE": 2.63, "PBEsol": 2.91}, "work_function_with_the_species_in_r²SCAN_eV": 2.71}, "lines": [{"line": "N 1s", "atom": "N1", "which_is": "N in triazole, bonded to C and N, and to Ti of the surface", "atoms_like_it_with_itself": 1, "bond_lengths_ang": {"C": [1.33], "N": [1.35], "surface Ti": [2.24]}, "height_over_the_clean_face's_outermost_heavy_atom_ang": 2.2, "binding_energy_eV": {"r²SCAN": 400.44, "RPBE": 400.3, "PBEsol": 400.48}, "shifts": [{"from": "the substrate's own line", "eV": {"r²SCAN": 3.22, "RPBE": 3.08, "PBEsol": 3.05}, "initial-state_part_in_r²SCAN_eV": 2.63, "final-state_part_in_r²SCAN_eV": 0.59}, {"from": "free triazole's N bonded to C and N", "eV": {"r²SCAN": -2.65, "RPBE": -2.78, "PBEsol": -2.52}, "initial-state_part_in_r²SCAN_eV": 0.88, "final-state_part_in_r²SCAN_eV": -3.53}], "in_r²SCAN": {"bader_charge_without_and_with_the_hole_e": [-0.81, -0.88], "species'_gain_of_bader_electrons_with_the_hole": 0.93, "correction_for_the_hole's_images_already_included_eV": 0.0}}, {"line": "C 1s", "atom": "C2", "which_is": "C in triazole, bonded to H and 2 N", "atoms_like_it_with_itself": 1, "bond_lengths_ang": {"H": [1.08], "N": [1.33, 1.35]}, "height_over_the_clean_face's_outermost_heavy_atom_ang": 3.2, "binding_energy_eV": {"r²SCAN": 286.52, "RPBE": 286.37, "PBEsol": 286.47}, "shifts": [{"from": "free triazole's C bonded to H and 2 N (the one at 292.12 eV in r²SCAN, 1.32 and 1.36 Å from its heavy neighbours)", "eV": {"r²SCAN": -2.89, "RPBE": -2.97, "PBEsol": -2.78}, "initial-state_part_in_r²SCAN_eV": 0.61, "final-state_part_in_r²SCAN_eV": -3.5}], "in_r²SCAN": {"bader_charge_without_and_with_the_hole_e": [1.08, -0.29], "species'_gain_of_bader_electrons_with_the_hole": 0.92, "correction_for_the_hole's_images_already_included_eV": 0.0}}, {"line": "C 1s", "atom": "C3", "which_is": "C in triazole, bonded to H and 2 N", "atoms_like_it_with_itself": 1, "bond_lengths_ang": {"H": [1.08], "N": [1.32, 1.34]}, "height_over_the_clean_face's_outermost_heavy_atom_ang": 4.1, "doubt": "The hole draws much of an electron from the slab, although it lies over 4 Å above the surface. That state may be weak in a spectrum, whose main line would then lie higher.", "binding_energy_eV": {"r²SCAN": 286.74, "RPBE": 286.6, "PBEsol": 286.7}, "shifts": [{"from": "free triazole's C bonded to H and 2 N (the one at 292.76 eV in r²SCAN, 1.32 and 1.34 Å from its heavy neighbours)", "eV": {"r²SCAN": -3.31, "RPBE": -3.36, "PBEsol": -3.16}, "initial-state_part_in_r²SCAN_eV": 0.42, "final-state_part_in_r²SCAN_eV": -3.73}], "in_r²SCAN": {"bader_charge_without_and_with_the_hole_e": [1.08, -0.29], "species'_gain_of_bader_electrons_with_the_hole": 1.0, "correction_for_the_hole's_images_already_included_eV": 0.0}}, {"line": "N 1s", "atom": "N4", "which_is": "N in triazole, bonded to H, C and N", "atoms_like_it_with_itself": 1, "bond_lengths_ang": {"H": [1.02], "C": [1.34], "N": [1.35]}, "hydrogen_bonds": ["donated to N, 2.13 Å from the H"], "height_over_the_clean_face's_outermost_heavy_atom_ang": 2.8, "binding_energy_eV": {"r²SCAN": 401.83, "RPBE": 401.67, "PBEsol": 401.77}, "shifts": [{"from": "the substrate's own line", "eV": {"r²SCAN": 4.61, "RPBE": 4.46, "PBEsol": 4.33}, "initial-state_part_in_r²SCAN_eV": 3.78, "final-state_part_in_r²SCAN_eV": 0.83}, {"from": "free triazole's N bonded to H, C and N", "eV": {"r²SCAN": -3.1, "RPBE": -3.22, "PBEsol": -3.03}, "initial-state_part_in_r²SCAN_eV": 0.26, "final-state_part_in_r²SCAN_eV": -3.36}], "in_r²SCAN": {"bader_charge_without_and_with_the_hole_e": [-0.92, -0.99], "species'_gain_of_bader_electrons_with_the_hole": 0.9, "correction_for_the_hole's_images_already_included_eV": 0.0}}, {"line": "N 1s", "atom": "N5", "which_is": "N in triazole, bonded to 2 C", "atoms_like_it_with_itself": 1, "bond_lengths_ang": {"C": [1.32, 1.35]}, "height_over_the_clean_face's_outermost_heavy_atom_ang": 4.4, "doubt": "The hole draws much of an electron from the slab, although it lies over 4 Å above the surface. That state may be weak in a spectrum, whose main line would then lie higher.", "binding_energy_eV": {"r²SCAN": 399.81, "RPBE": 399.67, "PBEsol": 399.75}, "shifts": [{"from": "the substrate's own line", "eV": {"r²SCAN": 2.59, "RPBE": 2.45, "PBEsol": 2.32}, "initial-state_part_in_r²SCAN_eV": 1.31, "final-state_part_in_r²SCAN_eV": 1.28}, {"from": "free triazole's N bonded to 2 C", "eV": {"r²SCAN": -2.49, "RPBE": -2.62, "PBEsol": -2.45}, "initial-state_part_in_r²SCAN_eV": 0.44, "final-state_part_in_r²SCAN_eV": -2.93}], "in_r²SCAN": {"bader_charge_without_and_with_the_hole_e": [-1.25, -1.18], "species'_gain_of_bader_electrons_with_the_hole": 0.87, "correction_for_the_hole's_images_already_included_eV": -0.01}}, {"line": "Ti 2p3/2", "atom": "Ti6", "which_is": "surface Ti bonded to 5 N, and to N of the species", "atoms_like_it_with_itself": 1, "bond_lengths_ang": {"N": [2.08, 2.1, 2.13, 2.13, 2.15], "species N": [2.24]}, "height_over_the_clean_face's_outermost_heavy_atom_ang": -0.1, "binding_energy_eV": {"r²SCAN": 454.84, "RPBE": 454.84, "PBEsol": 454.84}, "shifts": [{"from": "the substrate's own line", "eV": {"r²SCAN": 0.12, "RPBE": 0.08, "PBEsol": 0.08}, "initial-state_part_in_r²SCAN_eV": 0.19, "final-state_part_in_r²SCAN_eV": -0.07}], "in_r²SCAN": {"bader_charge_without_and_with_the_hole_e": [1.86, 1.49], "correction_for_the_hole's_images_already_included_eV": 0.0}}], "agreement_of_the_functionals": {"shifts_whose_sign_they_agree_on": 8, "shifts_whose_sign_they_disagree_on": 0, "other_shifts_within_0.1_eV_of_zero_in_one_or_more": 1, "their_mean_span": "0.19 eV, or 7% of the shifts' mean size"}, "clean_face's_top_atoms'_binding_energies_in_r²SCAN_eV": ["N bonded to 5 Ti, 0.0 Å deep: 396.83", "Ti bonded to 5 N, 0.2 Å deep: 454.80", "N bonded to 6 Ti, 2.2 Å deep: 397.44", "Ti bonded to 6 N, 2.2 Å deep: 454.55"], "structure": {"about": "In Å, with z along the outward normal. The atoms with lines are numbered, and the rest of the species and the slab's nearest atoms follow.", "cell_ang": [[10.77, 0.0, 0.0], [0.0, 10.77, 0.0], [0.0, 0.0, 22.0]], "atoms": ["N1 0.00 0.00 0.00", "C2 -0.84 -0.16 1.02", "C3 1.00 0.23 1.94", "N4 1.18 0.25 0.61", "N5 -0.26 -0.02 2.23", "Ti6 -0.05 -0.02 -2.24", "H -1.88 -0.38 0.85", "H 1.80 0.41 2.64", "H 1.97 0.41 -0.01", "N -0.03 -0.01 -4.32", "N -2.11 -0.43 -2.17", "N -0.45 2.08 -2.19", "N 0.39 -2.10 -2.19", "N 2.06 0.41 -2.14", "Ti -2.08 -0.42 -4.32", "Ti 0.38 -2.06 -4.33", "Ti 2.03 0.40 -4.31", "Ti -0.44 2.04 -4.33", "Ti -2.52 1.65 -2.33", "Ti -1.68 -2.51 -2.33", "Ti 2.46 -1.68 -2.33", "Ti 1.63 2.49 -2.33", "Ti 4.13 0.82 -2.33"]}, "run_times": ["the ground state of a slab in VASP, in PBEsol and then RPBE and then r²SCAN (112 atoms): 3,220 s on 16 vCPUs (AMD EPYC).", "a core hole of a slab in VASP, in PBEsol and then RPBE and then r²SCAN, 6 runs (112 atoms): 2,958 to 7,026 s each on 16 vCPUs (AMD EPYC, Intel Xeon)."]}